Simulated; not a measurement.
{"formula": "Ta3W", "space_group": "P4/mmm", "property": "surface energy and work function", "of": {"face": "(1 0 0)", "terminations": ["TaW, with 2 Ta at 2.31 Å beneath it as cut", "2 Ta, with TaW at 2.31 Å beneath it as cut"]}, "method": {"name": "r²SCAN on a slab", "program": "dft", "known_error": "In our r²SCAN tests, work functions were 0.2 eV too low on average and up to 0.7 (37 faces of 16 crystals), and five elements' mean surface energies within 21% of measurement; compounds' are untested."}, "notes": ["The surface stress is rough: in our test on one face of a metal, it went from 0.8 to 1.9 N/m with the mesh and the thickness.", "The cut breaks 26.5 Ta–Ta (2.83 to 3.26 Å) and 26.5 Ta–W (2.83 to 3.26 Å) bonds per nm², for the two new faces together.", "The slab's two sides differ, so its energy and stress are their means, and any pair of numbers is in the order of the terminations.", "The slab is bare and stoichiometric. A learned potential (PET-OMat) chose its cut and starting positions, from which r²SCAN relaxed it, with its middle held. A reconstruction may have been missed, and no other thickness was tried.", "The values leave out spin–orbit coupling."], "caution": "The crystal's structure or ground state is in some doubt; see the notes after the results.", "values": {"mean_surface_energy_J_per_m2": 2.8, "work_function_eV": [4.81, 4.86], "mean_tensile_surface_stress_averaged_over_directions_N_per_m": 3.5, "outer_atoms_move_out_from_slab_middle_A": [{"Ta": -0.01, "W": -0.16}, {"Ta": -0.08}]}, "structure": {"cell": {"a": 4.615, "c": 3.265}, "sites": [["Ta", "1a", 0, 0, 0], ["Ta", "2e", 0, 0.5, 0.5], ["W", "1c", 0.5, 0.5, 0]], "relaxed_in": "r²SCAN", "starting_structure": "a calculated one from the Alexandria database", "slab": {"atoms": 12, "thickness_A": 13.8, "surface_cell": {"a": 3.27, "b": 4.62, "gamma": 90.0}}}, "ground_state": {"method": "r²SCAN", "program": "dft", "energy_above_hull_meV_per_atom": 28, "magnetic_order": "none"}, "notes_on_the_results": {"notes": ["The remaining notes are on the crystal's structure and ground state.", "The crystal lies 28 meV per atom above another structure of this formula, one from Alexandria in space group Immm."]}, "run_times": {"this_property": ["The learned potential PET-OMat, first guess at the structure, which DFT may not use (4 atoms): 9 s on 4 vCPUs (AMD EPYC).", "The learned potential PET-OMat, screening and relaxations of candidate slabs, 4 runs (at most 112 atoms): from 22 s (1 face) to 1.9 min (13 faces) on 16 vCPUs, summing to 3.4 min.", "r²SCAN relaxation in a fixed cell, 4 runs (cell with vacuum): from 17 s (12 atoms, 96 k-points, 4 steps) to 1.7 min (40 atoms, 36 k-points, 6 steps) on 16 vCPUs (AMD EPYC), summing to 3.0 min.", "r²SCAN single point, 4 runs: from 11 s (4 atoms, 2,880 k-points) to 62 s (12 atoms, 204 k-points, cell with vacuum) on 4 vCPUs (AMD EPYC), summing to 2.2 min.", "r²SCAN single point, 4 runs: from 11 s (8 atoms, 1,700 k-points) to 85 s (40 atoms, 85 k-points, cell with vacuum) on 16 vCPUs (AMD EPYC), summing to 2.6 min.", "Together these used 2.6 vCPU-hours.", "These runs were for 4 cuts of its faces together."]}}